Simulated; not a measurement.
{"formula": "AgZn4Ga", "space_group": "C2/m", "property": "Bader charges", "method": {"name": "r²SCAN, with Bader's analysis of the density", "program": "our DFT code", "known_error": "In our tests on over 100 crystals, our DFT code's and VASP's mean charges of an element differed by 0.01 e in the median, and by about 0.3 e at most, in perchlorates, where our DFT code's match a calculation with all the electrons."}, "notes": ["A Bader charge is not an oxidation state: in a salt it's usually smaller, and in an alloy it also counts how the atoms share the space.", "Our own script averages the atoms' charges, and gives any maximum of the density on a bond between two like atoms of a non-metal or metalloid to those atoms.", "Electrons between the atoms, as in an electride, count as an atom's unless the density has a maximum there."], "values": {"mean_charges_e": {"Ag": -0.37, "Zn": 0.11, "Ga": -0.06}, "mean_basin_volumes_Å3": {"Ag": 18.6, "Zn": 14.6, "Ga": 16.7}}, "structure": {"cell": {"a": 5.383, "b": 7.962, "c": 4.577, "beta": 107.51}, "sites": [["Ag", "2a", 0, 0, 0], ["Zn", "4g", 0, 0.3349, 0], ["Zn", "4h", 0, 0.1696, 0.5], ["Ga", "2d", 0, 0.5, 0.5]], "relaxed_in": "r²SCAN", "starting_structure": "a calculated one from the Alexandria database"}, "ground_state": {"method": "r²SCAN", "program": "our DFT code", "energy_above_hull_meV_per_atom": 72, "magnetic_order": "none"}, "run_times": {"this_property": ["Our DFT code, r²SCAN single point with Bader charges (6 atoms, 972 k-points): 38 s on 4 vCPUs (AMD EPYC)."]}}